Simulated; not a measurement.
{"formula": "LaHO", "space_group": "P4/nmm", "property": "Seebeck coefficient against doping and temperature", "of": {"carriers": "electrons"}, "method": {"name": "Boltzmann equation at a constant relaxation time, on r²SCAN's bands with spin–orbit coupling", "program": "The DFT code and BoltzTraP2 26.3.1", "known_error": "In our only tests with gaps over 1 eV in r²SCAN, on three oxides and TiCoSb, whose gaps reach 2.2 eV, it fell short of all 14 measured coefficients, typically by a third. Our checks add no k-points between the lines that a note describes, so a value can occasionally be off by several times what they show, above all where many bands cross near an edge, as in a supercell."}, "notes": ["Each mass is that of one parabolic band with as many electrons and the same conductivity or Seebeck coefficient.", "The values without an axis are for grains of all orientations side by side.", "While one sign of carrier conducts, the coefficient depends on how the relaxation time changes with energy, and not on its length. The second set of values has scattering in proportion to the density of states, which in doped crystals missed measurements by more, nearly always falling short, and sometimes had the wrong sign.", "Doping only moves the Fermi level in the static crystal's bands, which is crude at 10²¹ per cm³. Phonon drag and polarons are left out, and whether the crystal can be so doped or so heated isn't calculated.", "The remaining notes are on the crystal's structure and ground state.", "The gap in r²SCAN is typically 20 to 30% too narrow, by our tests."], "structure": {"origin_choice": 2, "cell": {"a": 8.074, "c": 5.713}, "sites": [["La", "2a", 0.75, 0.25, 0], ["La", "2c", 0.25, 0.25, 0.0581], ["La", "4e", 0, 0, 0.5], ["O", "8i", 0.25, 0.5139, 0.2588], ["H", "8i", 0.25, 0.0189, 0.7572]], "relaxed_in": "r²SCAN", "starting_structure": "a calculated one from the Materials Project"}, "values": {"net_doping_per_cm3": [1e+18, 1e+19, 1e+20, 1e+21], "seebeck_coefficient_microvolt_per_K": {"300 K": [-442, -249, -91, -43], "600 K": [-541, -345, -168, -87], "900 K": [-618, -421, -238, -121]}, "seebeck_coefficient_with_scattering_by_density_of_states_microvolt_per_K": {"300 K": [-395, -204, -57, 23], "600 K": [-480, -284, -103, 24], "900 K": [-533, -335, -146, -2]}, "seebeck_coefficient_by_axis_microvolt_per_K": {"a": {"300 K": [-442, -248, -90, -42], "600 K": [-540, -344, -167, -85], "900 K": [-617, -420, -237, -118]}, "c": {"300 K": [-443, -250, -92, -43], "600 K": [-542, -346, -168, -90], "900 K": [-620, -423, -240, -128]}}, "conductivity_over_relaxation_time_1e18_per_ohm_m_s": {"300 K": [0.041, 0.41, 3.8, 24], "600 K": [0.038, 0.38, 3.6, 23], "900 K": [0.032, 0.32, 3.0, 21]}, "conductivity_over_relaxation_time_by_axis_1e18_per_ohm_m_s": {"a": {"300 K": [0.044, 0.43, 4.1, 26], "600 K": [0.04, 0.4, 3.8, 24], "900 K": [0.034, 0.34, 3.2, 22]}, "c": {"300 K": [0.035, 0.35, 3.4, 20], "600 K": [0.033, 0.33, 3.1, 20], "900 K": [0.028, 0.28, 2.7, 19]}}, "fermi_level_above_the_conduction_band_bottom_eV": {"300 K": [-0.07, 0.0, 0.11, 0.35], "600 K": [-0.19, -0.07, 0.08, 0.32], "900 K": [-0.35, -0.17, 0.03, 0.29]}, "conductivity_mass_in_electron_masses": {"300 K": [0.69, 0.7, 0.73, 1.2], "600 K": [0.75, 0.75, 0.79, 1.2], "900 K": [0.87, 0.87, 0.93, 1.3]}, "seebeck_mass_in_electron_masses": {"300 K": [0.67, 0.67, 0.69, 1.4], "600 K": [0.72, 0.73, 0.78, 1.5], "900 K": [0.88, 0.88, 0.95, 1.5]}, "highest_power_factor_over_relaxation_time_1e10_W_per_m_K2_s": {"300 K": 4.3, "600 K": 17, "900 K": 31}, "doping_at_that_power_factor_per_cm3": {"300 K": 1e+21, "600 K": 1e+21, "900 K": 1e+21}, "seebeck_coefficient_at_that_power_factor_microvolt_per_K": {"300 K": -43, "600 K": -87, "900 K": -121}, "with_a_coefficient_of_at_least_100_microvolt_per_K": {"highest_power_factor_over_relaxation_time_1e10_W_per_m_K2_s": {"300 K": 3.3, "600 K": 13}, "doping_at_that_power_factor_per_cm3": {"300 K": 5e+19, "600 K": 5e+20}, "seebeck_coefficient_at_that_power_factor_microvolt_per_K": {"300 K": -130, "600 K": -100}}, "gap_of_these_bands_eV": 2.77}, "ground_state": {"method": "r²SCAN", "program": "dft", "energy_above_hull_meV_per_atom": 0, "magnetic_order": "none"}, "notes_on_the_results": {"notes": ["The bands have a gap of 2.77 eV, against a gap of 2.77 eV without spin–orbit coupling. r²SCAN puts empty f bands too low and filled ones too high, so these results would be unreliable if the narrow f bands of La lay near a band edge, which this calculation doesn't tell.", "Within 0.3 eV of their bottom, the conduction bands have minima at Γ (one valley) and at Γ (one valley, 0.26 eV higher).", "The sums count the calculated bands' states within 1.2 eV of the band edges, with BoltzTraP2's limit on the Fermi function's argument (fd._FD_XMAX) set to 60. For the second set, our script finds the mean squared velocity at each energy in bins of 0.005 meV, on up to eight randomly shifted k-meshes.", "BoltzTraP2 interpolated the bands from 293 k-points that symmetry leaves distinct, and misses further points near the edges by about 1 meV. The crystal's lattice planes lie up to 8.1 Å apart, so each k-point near a band edge was put on a line of 20 across the zone, at right angles to those planes. As a check, the sums were repeated with lines of half as many, with other random shifts. That changes the given tables of Seebeck coefficients and conductivities by 4% or less, with a coefficient's size taken as at least 86 μV/K and at most 500.", "The highest power factor is sought among the dopings of 10¹⁷ to 10²¹ per cm³ that give the coefficient the carriers' own sign, and leave the Fermi level within 0.5 eV of the gap. At 300, 600 and 900 K it is still rising at one of those limits. At 300 and 600 K its coefficient is under 100 μV/K in size, so the carriers' own conduction of heat would leave a poor thermoelectric."]}, "run_times": {"this_property": ["r²SCAN+SOC single point with band energies, 2 runs (24 atoms, 24 k-points): 45 s (bands at 24 k-points) and 1.8 min (bands at 72 k-points) on 16 vCPUs (Intel Xeon).", "r²SCAN+SOC single point with band energies (24 atoms, 24 k-points, bands at 239 k-points): 6.0 min on 16 vCPUs (Intel Xeon).", "BoltzTraP2, band interpolation and Boltzmann transport, 2 runs (24 atoms, 15 bands): 16 s (293 irreducible k-points) and 17 s (138 irreducible k-points) on 4 vCPUs (AMD EPYC).", "BoltzTraP2, band interpolation and search for valleys (24 atoms, 15 bands, 60 irreducible k-points): 1 s on 4 vCPUs (AMD EPYC).", "Together these used 2.3 vCPU-hours."]}}